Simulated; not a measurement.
{"formula": "Cs3Y3PuS8", "space_group": "R-3m", "property": "orbital make-up of the electronic states", "method": {"name": "r²SCAN+rVV10, with Löwdin's projections of the states", "program": "our DFT code", "known_error": "In our tests on 61 crystals, our DFT code and VASP agreed within 0.05 eV on a centre and 1 point on a share nine times in ten, but another choice of orbitals often changes a share by 10 to 60% of itself, and typically moves a centre by 0.1 eV, or by 0.3 for an early metal's d and 0.7 for a metal's p."}, "notes": ["Our DFT code projects the states on free atoms' orbitals, made orthogonal by Löwdin's method, and our own script averages over energy, so counts and shares are approximate.", "A shell's centre is the mean energy of the middle 80% of its filled states, over all its element's atoms, and its marks are the means around their 10% and 90% points. Its count includes its share of the bonds, so a formally empty shell has one too.", "Energies are from the valence-band top, and states are counted down to −12 eV, or −17 for Cs 5p, Y 4d, Pu 6d and S 3p. A shell may have gaps between its marks, so its centre is a mean and needn't be a level. Weight in a distant band can pull a mark far out, and the centre too.", "In reality the 5f states of Pu are much changed by spin–orbit coupling and by correlation, which are left out, so their figures are only a rough guide.", "The shares of the highest filled and the lowest empty state are means over any states that are degenerate with them. Those within 0.3 eV can differ, since a flatter band nearby can outweigh that state.", "The rest of the states lies in shells that aren't named, such as most elements' outer s, or in no orbital, as between the atoms. Most metals' empty p shells aren't projected on, so their neighbours' counts and shares take in part of that weight.", "The empty d shell of Cs isn't projected on, so the other atoms' shares take in part of that weight.", "The d shells of Y and Pu are wide enough to take in part of the neighbours' states, so their weight in the filled states can be too high.", "These states are calculated without spin–orbit coupling, which would split Cs 5p.", "The remaining notes are on the crystal's structure and ground state.", "A partly filled 5f shell has several states in r²SCAN, and a calculation can end in one that is up to 0.1 eV per atom above the lowest, with another gap and another ranking of the magnetic orders.", "r²SCAN puts the filled 5f levels of plutonium too high and the empty ones too low, so the real gap may be much wider than r²SCAN's.", "r²SCAN+rVV10 can choose the wrong magnetic order, or give one to a crystal that really has none."], "caution": "The crystal's structure or ground state is in some doubt; see the notes after the results.", "values": {"filled_shells": {"Cs 5p": {"electrons_per_atom": 6.0, "centre_eV": -8.08, "lower_mark_eV": -8.6, "upper_mark_eV": -7.8}, "Y 4d": {"electrons_per_atom": 1.7, "centre_eV": null, "lower_mark_eV": null, "upper_mark_eV": -1.3}, "Pu 6d": {"electrons_per_atom": 2.4, "centre_eV": null, "lower_mark_eV": null, "upper_mark_eV": -1.6}, "Pu 5f": {"electrons_per_atom": 5.0, "centre_eV": -1.17, "lower_mark_eV": -2.1, "upper_mark_eV": -0.2}, "S 3p": {"electrons_per_atom": 4.8, "centre_eV": -1.7, "lower_mark_eV": -2.8, "upper_mark_eV": -0.7}}, "shares_within_0.3_eV_of_the_valence_band_top_percent": {"Pu 5f": 49, "S 3p": 46, "Y 4d": 2, "the rest": 3}, "shares_within_0.3_eV_of_the_conduction_band_bottom_percent": {"Pu 5f": 82, "S 3p": 12, "Y 4d": 4, "the rest": 2}, "shares_of_the_highest_filled_state_percent": {"Pu 5f": 50, "S 3p": 48, "the rest": 2}, "shares_of_the_lowest_empty_state_percent": {"Pu 5f": 90, "S 3p": 6, "Y 4d": 3, "the rest": 2}, "other_spins_edge_below_the_valence_band_top_eV": 0.45, "other_spins_edge_above_the_conduction_band_bottom_eV": 1.14, "top_and_bottom_have_opposite_spins": false}, "structure": {"cell": {"a": 8.047, "c": 24.391}, "sites": [["Cs", "9d", 0.5, 0, 0.5], ["Y", "9e", 0.5, 0, 0], ["Pu", "3a", 0, 0, 0], ["S", "6c", 0, 0, 0.273], ["S", "18h", 0.164, 0.836, 0.0595]], "relaxed_in": "r²SCAN+rVV10", "starting_structure": "a calculated one from the Alexandria database"}, "ground_state": {"method": "r²SCAN+rVV10", "program": "our DFT code", "energy_above_hull_meV_per_atom": 8, "magnetic_order": "ferromagnetic", "kind_of_order_is_decided_in_this_method": false}, "notes_on_the_results": {"notes": ["Part of Y 4d lies far down, among the s bands, which pull its lower mark down to −11.3 eV, and can pull its centre too, which comes out at −2.99 eV, so neither is given as a value.", "Part of Pu 6d lies far down, among the s bands, which pull its lower mark down to −11.6 eV, and can pull its centre too, which comes out at −4.33 eV, so neither is given as a value.", "The highest energy at which Cs 5p holds most of the states is −7.70 eV, and the next band begins 4.30 eV above that.", "The remaining notes are on the crystal's structure and ground state.", "The ground state's moments on plutonium are the spins alone, without the orbital moments that spin–orbit coupling brings. The real moments on plutonium, and their order, may be quite different, or they may vanish.", "The magnetic order is undecided, since the lowest states are too close to rank with confidence.", "The gap depends on the order: in r²SCAN+rVV10 and on the same k-points, another state, with opposed spins and no net moment, has a gap that is 0.13 eV wider."]}, "run_times": {"this_property": ["Our DFT code, r²SCAN+rVV10 single point with density of states (30 atoms, 48 k-points, 210-point k-mesh for the density of states, spin-polarised): 10 min on 16 vCPUs (Intel Xeon)."]}}